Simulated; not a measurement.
{"formula": "PbTiO3", "space_group": "P4mm", "property": "a dopant's or impurity's charge states, levels and formation energy", "of": {"defect": "Li on Ti's site"}, "series": ["Guests on Ti's site in PbTiO3 (P4mm)", "Li on Ti's site in different crystals"], "results": {"r²SCAN": {"method": {"name": "r²SCAN supercell at one k-point, searched from several starting structures in PBEsol, corrected for its size, and set against HSE06's band edges, with the energies of the states that are stable or nearly so from a larger supercell of 115 atoms", "program": "VASP 6.6.1 for the supercells and the alignment of the band edges, and our DFT code for the host's permittivities, gap in HSE06 and competing phases, with our own scripts for the search, the relaxations and the size correction", "known_error": "As it's run here, against 16 measured levels of s and p elements on a site (12 in Si or Ge), this method was 0.09 eV off on average, or 7% of the gap (34% at worst), where guessing mid-gap is 31% off. That passed our mark. It gave no value for 2 more. The tests of the method as it's run here weren't blind: the calculation, and our rules for which values count, were refined after results on those cases had been seen, though nothing was fitted to them. Localised holes have come out as much as 0.8 eV too deep, which for Zn in Ga₂O₃ was 108% of the measured depth. Formation energies were checked only for 8 interstitial 3d metals in Si, and were 0.43 eV (16%) from measured ones on average, and mostly too low.", "formation_energies": "They are VASP's, all raised by 0.08 eV, which is our DFT code's difference from it on single points at a charge of −3, each with its own elements. That is because VASP's PAW files here are lighter."}, "values": {"host_band_gap_in_HSE06_eV": 3.06, "stable_charges": null, "transition_levels": [{"charges": "-1/-2", "above_valence_band_eV": null, "below_conduction_band_eV": null}, {"charges": "-2/-3", "above_valence_band_eV": null, "below_conduction_band_eV": null}], "formation_energy_with_fermi_level_at_valence_band_top_eV": {"-1": null, "-2": null, "-3": 4.49}, "formation_energy_with_fermi_level_in_mid_gap_eV": -0.1, "growth_for_these_energies": {"favours_the_defect": "most", "chemical_potentials_from_elements_at_0_K_eV": {"Li": -2.95, "Ti": -8.05}, "in_equilibrium_with": ["O₂ gas at 1000 K and 1 bar", "solid PbO from the Materials Project", "solid Li₂TiO₃ from the Materials Project"]}, "unpaired_electrons": {"-2": 1, "-3": 0}}, "bader_charges": {"method": "Bader's partition of r²SCAN's density in our DFT code, on VASP's structures and spins, in units of e. They are usually much smaller than formal charges.", "by_the_cell's_charge": {"−3": {"guest": 0.9, "atom_that_it_replaces": 2.28, "nearest_neighbours": [{"element": "O", "count": 5, "mean_charge": -1.29, "in_the_perfect_crystal": -1.25}]}}}, "second_code": {"method": "Our DFT code repeated the stable states in r²SCAN as single points on VASP's structures and spins, with its own PAW files and its own energies of the elements. It then searched each for a lower electronic state, with the spin free and the atoms held. The structures, the band edges, any change in a larger supercell and any hydrogen-like estimate are taken from the first calculation, so those aren't checked. For a localised carrier only the closed shell at its structure was repeated, since its energy is taken from that.", "formation_energy_from_the_elements_in_mid_gap": {"VASP_eV": 4.92, "dft_eV": 5.0, "difference_as_percent": 1.6}, "search_by_charge": {"−3": "It found no state more than 0.05 eV lower."}}}, "HSE06": {"method": {"name": "HSE06 supercell at one k-point, with the atoms relaxed from where r²SCAN left them after a search in PBEsol, and also from where the other hybrid did, and corrected for its size, with r²SCAN's changes of energy in a larger supercell of 115 atoms", "program": "Our DFT code, after the semilocal runs in VASP 6.6.1, with our own scripts for the search, the relaxations and the size correction", "known_error": "As it's run here, against 18 measured levels of s and p elements on a site (13 in Si or Ge), this method was 0.08 eV off on average, or 9% of the gap (36% at worst), and mostly too high, where guessing mid-gap is 32% off. That passed our mark. The tests of the method as it's run here weren't blind: the calculation, and our rules for which values count, were refined after results on those cases had been seen, though nothing was fitted to them. It usually binds a localised hole less deeply than the study in r²SCAN does."}, "values": {"host_band_gap_eV": 3.12, "stable_charges": null, "transition_levels": [{"charges": "0/-1", "above_valence_band_eV": null, "below_conduction_band_eV": null}, {"charges": "-1/-3", "above_valence_band_eV": null, "below_conduction_band_eV": null}]}}, "DD-RSH-CAM": {"method": {"name": "DD-RSH-CAM supercell at one k-point, with the atoms relaxed from where r²SCAN left them after a search in PBEsol, and also from where the other hybrid did, and corrected for its size, with r²SCAN's changes of energy in a larger supercell of 115 atoms", "program": "Our DFT code, after the semilocal runs in VASP 6.6.1, with our own scripts for the search, the relaxations and the size correction", "known_error": "As it's run here, against 16 measured levels of s and p elements on a site (13 in Si or Ge), this method was 0.10 eV off on average, or 10% of the gap (42% at worst), and mostly too high, where guessing mid-gap is 31% off. That passed our mark. It gave no value for 2 more. The tests of the method as it's run here weren't blind: the calculation, and our rules for which values count, were refined after results on those cases had been seen, though nothing was fitted to them. Localised holes have come out over 1 eV too deep, which for Li in MgO is over 150% of the measured depth."}, "values": {"host_band_gap_eV": 3.86, "stable_charges": [0, -1, -2, -3], "further_charges_may_be_stable": true, "transition_levels": [{"charges": "0/-1", "above_valence_band_eV": null, "below_conduction_band_eV": null}, {"charges": "-1/-2", "above_valence_band_eV": 0.55, "below_conduction_band_eV": 3.31}, {"charges": "-2/-3", "above_valence_band_eV": 0.76, "below_conduction_band_eV": 3.1}], "capture_of_a_carrier": {"charge_before": -2, "captures": "electron", "zero_phonon_line_eV": 3.1, "relaxation_energy_eV": 1.19, "mean_phonon_energy_meV": 44, "huang_rhys_factor": 27.3, "classical_barrier_to_nonradiative_capture_eV": 0.76, "emission_peak_if_radiative_eV": 1.91, "emission_width_at_300_K_eV": 0.65}}}}, "agreement": "This defect has settled charges or levels only in DD-RSH-CAM, so no other functional confirms them.", "formation_energy_from_the_elements_in_mid_gap": {"about": "The guest comes from its element at 0 K, and any atom that it replaces returns to its own, so no compound limits their chemical potentials. The Fermi level is in the middle of HSE06's gap, and each method has its own lowest charge there. The elements have r²SCAN's structures and magnetic orders in each method, but for weak moments and moves worth under 0.05 eV, and any change that r²SCAN found in a larger supercell is added in each. Unless it's noted otherwise, the r²SCAN and rev-vdW-DF2 values are VASP's, shifted by our DFT code's difference from it on single points in r²SCAN. The HSE06 value comes from the same code and supercells as its levels, with no dispersion forces. The rev-vdW-DF2 value comes from single points in VASP on r²SCAN's structures and spins, at each charge within 0.5 eV of the lowest in r²SCAN. HSE06's and rev-vdW-DF2's formation energies haven't been checked against measurements. HSE06's value rests on elemental Ti, and a hybrid is poorly suited to a metal with partly filled d bands.", "r²SCAN": {"program": "VASP, shifted towards our DFT code", "charge": -3, "energy_eV": 5.0}, "HSE06": {"program": "our DFT code", "charge": -3, "energy_eV": 5.12, "by_charge_with_fermi_level_at_valence_band_top_eV": {"−3": 9.79}}, "rev-vdW-DF2": {"program": "VASP, shifted towards our DFT code", "charge": -3, "energy_eV": 4.48}, "agreement": {"on_the_sign": "they agree", "spread_eV": 0.64, "spread_as_percent_of_the_mean_size": 13}}, "explaining_quantities": {"about": "These are for the first supercell, and the charges that came out stable, except those whose energy is only an estimate. Each functional relaxes from the last one's structure, and stops once it's predicted to gain under 8 meV more (16 in r²SCAN, after its first step), so distances may be a few hundredths of an Å off its own minimum, or still the last one's. One k-point can split bonds that should be equal, by as much as 6% for a soft centre in a narrow gap, and so a splitting of that size doesn't show a real distortion. A guest's move off its site may be false too. Orbitals are Kohn–Sham ones at the supercell's one k-point, which misses the band edges, and count from that functional's own valence-band top with no correction for the cell's charge, so they aren't transition levels. The nearest atoms needn't all be bonded.", "host_band_edges_on_r²SCAN's_structure_with_the_mean_potentials_aligned": {"r²SCAN": {"valence_band_top_eV": 0.0, "conduction_band_bottom_eV": 2.14}, "HSE06": {"valence_band_top_eV": -0.37, "conduction_band_bottom_eV": 2.69}}, "host_static_permittivity_in_r²SCAN_principal_values": [16.8, 52.2, 52.2], "r²SCAN": {"moments_and_shares": "within VASP's atomic spheres", "nearest_atoms_of_the_replaced_atom_Å": {"O": [1.76, 1.97, 1.97, 1.97, 1.97]}, "by_charge": {"-2": {"is_settled": false, "nearest_atoms_Å": {"O": [2.0, 2.08, 2.1, 2.1, 2.12]}, "guest_off_its_site_Å": 0.1, "largest_move_of_a_host_atom_Å": 0.34, "percent_of_the_trapped_carrier_on_the_guest": 0}, "-3": {"is_settled": false, "no_atom_moved_in_this_functional": true, "nearest_atoms_Å": {"O": [1.96, 2.11, 2.12, 2.13, 2.15]}, "guest_off_its_site_Å": 0.21, "largest_move_of_a_host_atom_Å": 0.41, "the_cell's_moment_μB": 0, "highest_filled_orbital": {"eV": -0.43, "percent_on_the_guest": 0}, "lowest_empty_orbital": {"eV": 2.26, "percent_on_the_guest": 0}}}}, "HSE06": {"moments_and_shares": "Hirshfeld's and Voronoi's, in our DFT code", "nearest_atoms_of_the_replaced_atom_Å": {"O": [1.72, 1.98, 1.98, 1.98, 1.98]}, "by_charge": {"-1": {"is_settled": false, "nearest_atoms_Å": {"O": [2.0, 2.06, 2.06, 2.19, 2.3]}, "guest_off_its_site_Å": 0.19, "largest_move_of_a_host_atom_Å": 0.78, "the_cell's_moment_μB": 0, "highest_filled_orbital": {"eV": -0.6, "percent_on_the_guest": 0}, "lowest_empty_orbital": {"eV": 1.76, "percent_on_the_guest": 1}}, "-3": {"is_settled": false, "nearest_atoms_Å": {"O": [1.94, 2.13, 2.14, 2.15, 2.18]}, "guest_off_its_site_Å": 0.21, "largest_move_of_a_host_atom_Å": 0.43, "the_cell's_moment_μB": 0, "highest_filled_orbital": {"eV": -0.5, "percent_on_the_guest": 0}, "lowest_empty_orbital": {"eV": 3.25, "percent_on_the_guest": 0}}}}, "DD-RSH-CAM": {"moments_and_shares": "Hirshfeld's and Voronoi's, in our DFT code", "nearest_atoms_of_the_replaced_atom_Å": {"O": [1.71, 1.98, 1.98, 1.98, 1.98]}, "by_charge": {"-1": {"nearest_atoms_Å": {"O": [1.93, 1.96, 2.01, 2.34, 2.5]}, "guest_off_its_site_Å": 0.37, "largest_move_of_a_host_atom_Å": 0.9, "the_cell's_moment_μB": 0, "highest_filled_orbital": {"eV": -0.57, "percent_on_the_guest": 0}, "lowest_empty_orbital": {"eV": 2.62, "percent_on_the_guest": 1}}, "-2": {"nearest_atoms_Å": {"O": [1.97, 2.12, 2.14, 2.14, 2.15]}, "guest_off_its_site_Å": 0.08, "largest_move_of_a_host_atom_Å": 0.34, "the_cell's_moment_μB": 1, "moment_on_the_guest_μB": 0.0, "highest_filled_orbital": {"eV": -0.5, "percent_on_the_guest": 0}, "lowest_empty_orbital": {"eV": 2.19, "percent_on_the_guest": 1}}, "-3": {"nearest_atoms_Å": {"O": [1.94, 2.16, 2.17, 2.18, 2.21]}, "guest_off_its_site_Å": 0.23, "largest_move_of_a_host_atom_Å": 0.47, "the_cell's_moment_μB": 0, "highest_filled_orbital": {"eV": -0.5, "percent_on_the_guest": 0}, "lowest_empty_orbital": {"eV": 3.98, "percent_on_the_guest": 0}}}}}, "structure": {"host": {"relaxed_in": "r²SCAN", "relaxed_by": "our DFT code", "cell": {"a": 3.842, "c": 4.483}, "sites": [["Pb", "1a", 0, 0, 0], ["Ti", "1b", 0.5, 0.5, 0.4515], ["O", "1b", 0.5, 0.5, 0.8398], ["O", "2c", 0.5, 0, 0.3487]], "starting_structure": "a measured one from the Crystallography Open Database"}, "defect_in_r²SCAN": {"supercell_vectors_Å": [[7.685, -3.842, 4.483], [3.842, 7.685, -4.483], [-3.842, 7.685, 4.483]], "the_16_nearest_atoms_from_the_guest_by_charge_Å": {"-2, not settled": [["O", 0.04, -0.01, 2.0], ["O", 0.0, -2.01, -0.56], ["O", -2.02, 0.02, -0.56], ["O", 2.03, 0.02, -0.55], ["O", 0.01, 2.05, -0.54], ["O", 0.01, 0.03, -2.89], ["Pb", 1.84, -1.81, -2.03], ["Pb", -1.85, -1.82, -2.03], ["Pb", 1.84, 1.86, -2.01], ["Pb", -1.83, 1.86, -2.03], ["Pb", 1.84, 1.86, 2.32], ["Pb", -1.86, -1.87, 2.34], ["Pb", 1.9, -1.89, 2.4], ["Pb", -1.92, 1.95, 2.38], ["Ti", -0.01, -3.81, -0.08], ["Ti", 3.83, 0.01, -0.05]], "-3, not settled": [["O", 0.01, 0.03, 1.96], ["O", 0.0, -2.01, -0.64], ["O", -2.01, 0.02, -0.65], ["O", 2.04, 0.03, -0.63], ["O", 0.01, 2.06, -0.63], ["O", 0.02, 0.03, -3.02], ["Pb", 1.84, -1.82, -2.13], ["Pb", -1.84, -1.83, -2.14], ["Pb", 1.81, 1.82, 2.17], ["Pb", -1.8, -1.8, 2.2], ["Pb", -1.82, 1.86, -2.13], ["Pb", 1.85, 1.87, -2.12], ["Pb", 1.85, -1.81, 2.21], ["Pb", -1.81, 1.85, 2.2], ["Ti", 0.03, -3.83, -0.19], ["Ti", -3.83, 0.04, -0.2]]}}}, "notes": {"on all the methods": ["Charges from −1 to −3 were calculated, in a supercell of 60 atoms whose images lie 9.7 Å apart. There, at one mean-value k-point, away from Γ, VASP relaxed 32 defect structures with PBEsol, and then, with r²SCAN, the best at each charge that the defect held. A relaxation stops, often at its first step in the second functional, once it is predicted to gain under 4 meV more in the first or 8 meV in the second (16 after its first step), and that gain is counted. One that runs out of steps may have up to 50 meV left. The size correction (after Kumagai and Oba) uses a static permittivity of 17 to 52 by axis. Of the structures in PBEsol, 20 began from random distortions, at charges of −1, −2 and −3. Where PBEsol left other forms near the best there, the lowest few were relaxed in r²SCAN too. That stage found no clearly lower state that is counted.", "Only the nearest neighbours are listed, so longer bonds may be left out.", "Every value leaves out spin–orbit coupling, which in r²SCAN narrows the host's gap by 0.02 eV (1%).", "The host was relaxed with its symmetry kept. On a coarser k-mesh that both codes took, VASP's gap with the supercell's PAW files differs from our DFT code's in HSE06 by −0.065 eV (−2.1%), and in DD-RSH-CAM by −0.062 eV (−1.7%). The conduction-band bottom is set by our DFT code's gap, so depths below it from VASP's cells would change by as much against VASP's own.", "DD-RSH-CAM's share of exact exchange comes from the electronic permittivity in r²SCAN, and wasn't made self-consistent. Fitted to the screening in the random-phase approximation on r²SCAN's bands, its inverse range is 1.40 Å⁻¹.", "The search can still miss a lower structure. In 91 settled defects of a random sample, twelve further random starting structures at each charge that they held lowered the least energy at some Fermi level by over 0.1 eV in 11, in r²SCAN's first supercell. The median of those falls was 0.4 eV (17% of the gap), and the largest 1.9 eV. Counting unstable charges too, 27 of 424 states fell by over 0.1 eV. This record's values include no such further random structures.", "To scale any error here, 0.1 eV is 3.3% of this crystal's gap in HSE06. The tests and other runs of ours that the methods' notes cite mostly used earlier builds of the programs."], "on r²SCAN": ["Aligned by the mean electrostatic potential, HSE06's valence-band top lies 0.37 eV below r²SCAN's, and its conduction-band bottom 0.55 eV above r²SCAN's, whose gap is 2.14 eV with the supercell's settings. Unless it is said below, a deep level stays put while those edges move, so its depth changes by that edge's shift.", "With r²SCAN, VASP also relaxed the states that are stable or nearly so in a larger supercell, of 115 atoms whose images lie 12.2 Å apart, and corrected them likewise. That changed their energies by +0.01 eV at −2 with the hole trapped and +0.04 eV at −3. The results include those changes, while the structures and the relaxation that follows a capture are the first cell's. Any other charge takes the change of the nearest one that was repeated without a trapped carrier. Counting from the valence-band top, the first cell alone gave (0/−1) not settled; (−1/−2) not settled; (−2/−3) at 0.32 eV. Not all of that is settled.", "It isn't known whether the defect can turn positive.", "At a charge of −3, it has 5 O at 1.96 to 2.15 Å, where Ti had 5 O at 1.74 to 1.98 Å. At a charge of −2 the defect has the localised hole. 58% of its orbital is on one O, with 17% in all on two Pb nearby. The O's bond to Li, of 1.96 Å, lengthens by 0.04 Å, its bond to Ti, of 2.23 Å, lengthens by 0.14 Å, and its 4 bonds to Pb, of 2.55 to 2.61 Å, lengthen by between 0.07 and 0.20 Å.", "The following capture's numbers are only for information, and aren't settled, since the energy of one of its two charges isn't. At a charge of −2 the defect can capture an electron from the conduction-band bottom, which frees 2.71 eV. The atoms then move, by 3.5 amu^½ Å in mass-weighted distance, and give 0.81 eV to phonons, so the emission peaks at 1.90 eV. Of that relaxation, 0.36 eV is the correction for the cell's size, mostly for the ions' polarisation beyond it. The motion and its forces are only those within the cell. By the forces that set off that motion, the phonons' mean energy is 44 meV, and so the Huang–Rhys factor is 18. That makes the band 0.45 eV wide at half its height in the cold, and 0.54 eV at 300 K. The two states' parabolas cross 1.1 eV up, which is the classical barrier to capture without light. Any error in HSE06's gap passes into these energies.", "These further numbers aren't settled. A state at a charge of −1 isn't counted, since this method can't put a further, loosely held hole on the same footing as the trapped first one. If it is counted, then by r²SCAN's own states, at −1, −2 and −3, without the trapped one, (−1/−3) lies 0.36 eV above the valence-band top, and the metastable (−1/−2) lies 0.83 eV above the valence-band top. A carrier in a wide orbital is counted from its band edge there, and moves with it from r²SCAN to HSE06. The energy of so spread a hole depends on the cell. At its one k-point, the perfect crystal's highest filled level lies 0.51 eV below the valence-band top.", "The charge −2 may not be stable, since r²SCAN's own state with two holes binds each more deeply, so its energy and levels aren't settled. Whether a charge more positive than −1 is stable isn't known, since that turns on an energy that this method can't give.", "These numbers aren't settled, and are only for information. The charges that came out stable are 0, −1, −2 and −3. With the Fermi level at the valence-band top, the formation energy came out at 4.12 eV or less at a charge of 0, 4.12 eV or less at −1 and 4.14 eV at −2. A bound isn't a run's energy, but that of the next charge with a weakly bound carrier added. A localised carrier's energy is from an orbital of the distorted cell without it, and moves with its band edge from r²SCAN to HSE06. Counted from the valence-band top, the runs put the level (−2/−3) at 0.34 eV.", "O₂ is taken as no richer than at 1000 K and 1 bar, and all else is at 0 K. With the Fermi level less than 1.56 eV below the conduction-band bottom its energy is below zero, so it would form until it had pushed the Fermi level back.", "In such a compound of Pb and Ti, HSE06's gap may be too wide as well as too narrow, and the levels' depths err with it. The edges' error also passes into the formation energies of charged states, and of those with a shallow or localised carrier.", "The chemical potentials rest on energies at 0 K in r²SCAN, by our DFT code, of the elements, the host and any competing phases, each relaxed within its symmetry and searched for lower magnetic states in small cells. Those phases were picked from lists of known and predicted crystals by earlier calculations and learned potentials' estimates, so one may have been missed. Unmeasured cells that seem to be only the host with a little of the guest weren't counted."], "on HSE06": ["Our DFT code then relaxed the perfect cell and five of the defect's structures in HSE06, on the same lattice. The perfect cell's atoms moved by up to 0.04 Å, which gained 0.22 eV, and the defect's structures were given the same moves beforehand. The valence-band top and the gap of 3.12 eV are HSE06's by our DFT code for the crystal's own cell, whose atoms were relaxed likewise, but on a k-mesh and with its symmetry kept. That widened the gap by 0.06 eV.", "A carrier that is widely spread in r²SCAN isn't shown to be localised in the hybrid. In so small a cell such a hole's exchange with itself and the size correction tend to make its level too deep, and it may really be shallow. The levels beside a charge of −1 aren't settled.", "At each structure's end our DFT code searched for a lower electronic state, with the net spin free. The atoms were held in that search, so it can miss a state that is lower only once they have moved. For the states that count it found none more than 0.03 eV lower.", "At a charge of −1 the defect was also relaxed from the structure and spin that it has in DD-RSH-CAM, which gave no clearly lower state that it holds tightly.", "With r²SCAN, VASP also relaxed the states that are stable or nearly so in a larger supercell, of 115 atoms whose images lie 12.2 Å apart, and corrected them likewise. That changed their energies by +0.01 eV at −2 and +0.04 eV at −3. HSE06 wasn't run in that cell, and its energies at those charges are given the same changes. Any other charge takes the change of the nearest one that was repeated without a trapped carrier. Where its own hole is spread and not trapped, that state takes the change of the one without it.", "As the Fermi level rises through the gap, the defect's charge seems to go from 0 to −1, then −3. (0/−1) isn't settled: at a charge of 0, its hole might trap itself in so polar a crystal, and no distortion that would trap it was calculated. (−1/−3) isn't settled, and came out 0.36 eV above the valence-band top and 2.76 eV below the conduction-band bottom. It takes more than one electron at once (negative U), and there the charge −2 lies 0.12 eV higher. It isn't known whether the defect can turn positive.", "Counting from the valence-band top, the study from r²SCAN's energies, in HSE06's gap of 3.06 eV on r²SCAN's structure, has (0/−1) not settled; (−1/−2) not settled; (−2/−3) at 0.34 eV. That study's energy at a charge of −2 isn't plain r²SCAN's, whose self-interaction tends to spread a carrier. The trapped hole's energy is taken from its orbital, as calculated in the same structure without that carrier. Not all of that study's levels are settled.", "At a charge of −3, it has 5 O at 1.94 to 2.18 Å, where Ti had 5 O at 1.70 to 1.98 Å. At a charge of −1, it has 5 O at 2.00 to 2.30 Å, where Ti had 5 O at 1.70 to 1.98 Å, and one O atom has moved 0.8 Å off its site.", "The defect's own relaxation in HSE06 gained 0.10 eV at −1, 0.03 eV at −2 and 0.03 eV at −3. With self-interaction taken out, the study in r²SCAN traps a hole 0.34 eV from the valence-band top, at a charge of −2. Methods can differ by half an eV or more on such a carrier, even on one structure.", "The following capture's numbers are only for information, and aren't settled, since one of its two states isn't counted as stable. At a charge of −1 the defect can capture an electron from the conduction-band bottom, which frees 2.64 eV. The atoms then move, by 5.6 amu^½ Å in mass-weighted distance, and give 1.43 eV to phonons, so the emission peaks at 1.21 eV. Of that relaxation, 0.26 eV is the correction for the cell's size, mostly for the ions' polarisation beyond it. The motion and its forces are only those within the cell. By the forces that set off that motion, the phonons' mean energy is 51 meV, and so the Huang–Rhys factor is 28. That makes the band 0.64 eV wide at half its height in the cold, and 0.73 eV at 300 K. The two states' parabolas cross 0.26 eV up, which is the classical barrier to capture without light. Any error in HSE06's gap passes into these energies. This capture is at the level (−1/−2), 0.47 eV above the valence-band top and 2.64 eV below the conduction-band bottom. That isn't among the levels above, since the state at a charge of −2 misses being stable by 0.12 eV where it comes nearest. In that state, with one unpaired electron and 59% of the atoms' spin on one O, it has 5 O at 1.98 to 2.18 Å, where Ti had 5 O at 1.70 to 1.98 Å.", "In such a compound of Pb and Ti, HSE06's gap may be too wide as well as too narrow, and the levels' depths err with it.", "This Li has no valence electron left to give once the defect's charge is −3, so at −1 the further holes are on the host's atoms."], "on DD-RSH-CAM": ["Our DFT code then relaxed the perfect cell and six of the defect's structures in DD-RSH-CAM, on the same lattice. The perfect cell's atoms moved by up to 0.05 Å, which gained 0.43 eV, and the defect's structures were given the same moves beforehand. The valence-band top and the gap of 3.86 eV are DD-RSH-CAM's by our DFT code for the crystal's own cell, whose atoms were relaxed likewise, but on a k-mesh and with its symmetry kept. That widened the gap by 0.10 eV. DD-RSH-CAM's share of exact exchange falls from 100% at short range to 17% at long range, which is the inverse of the crystal's electronic permittivity, and is half way between at 0.3 Å. Where a band edge is made of d levels whose shell isn't full, DD-RSH-CAM's gap can be far too wide: by 1 to 3 eV in the monoxides from MnO to NiO (Liu et al., 2020, J. Phys.: Condens. Matter 32, 015502). In our tests it is 0.7 eV too wide in TiO₂, whose shell is empty, and in LiCoO₂, whose cobalt has no moment, it is 6.5 eV where HSE06 gives 4.2.", "At each structure's end our DFT code searched for a lower electronic state, with the net spin free. The atoms were held in that search, so it can miss a state that is lower only once they have moved. For the states that count it found none more than 0.03 eV lower.", "At a charge of −1 the defect was also relaxed from the structure and spin that it has in HSE06, which gave no clearly lower state that it holds tightly. At a charge of −2 the defect was also relaxed from the structure and spin that it has in HSE06, which gave no clearly lower state that it holds tightly.", "With r²SCAN, VASP also relaxed the states that are stable or nearly so in a larger supercell, of 115 atoms whose images lie 12.2 Å apart, and corrected them likewise. That changed their energies by +0.01 eV at −2 and +0.04 eV at −3. DD-RSH-CAM wasn't run in that cell, and its energies at those charges are given the same changes. Any other charge takes the change of the nearest one that was repeated without a trapped carrier. Where its own hole is spread and not trapped, that state takes the change of the one without it.", "As the Fermi level rises through the gap, the defect's charge goes from 0 to −1, then −2, then −3. (0/−1) isn't settled: at a charge of 0, its hole might trap itself in so polar a crystal, and no distortion that would trap it was calculated. (−1/−2) lies 0.55 eV above the valence-band top and 3.31 eV below the conduction-band bottom. (−2/−3) lies 0.76 eV above the valence-band top and 3.10 eV below the conduction-band bottom. It isn't known whether the defect can turn positive.", "Counting from the valence-band top, the study from r²SCAN's energies, in HSE06's gap of 3.1 eV, has (0/−1) not settled; (−1/−2) not settled; (−2/−3) at 0.34 eV. That puts (−2/−3) 2.71 eV below HSE06's conduction-band bottom. That study's energy at a charge of −2 isn't plain r²SCAN's, whose self-interaction tends to spread a carrier. The trapped hole's energy is taken from its orbital, as calculated in the same structure without that carrier. Not all of that study's levels are settled.", "At a charge of −3, it has 5 O at 1.94 to 2.21 Å, where Ti had 5 O at 1.69 to 1.98 Å. At a charge of −2, with one unpaired electron and 80% of the atoms' spin on one O, it has 5 O at 1.97 to 2.15 Å, where Ti had 5 O at 1.69 to 1.98 Å. At a charge of −1, it has 4 O at 1.93 to 2.34 Å, where Ti had 5 O at 1.69 to 1.98 Å (of which 1 O is now 2.50 Å away), and lies 0.4 Å off the site, and one O atom has moved 0.9 Å off its site.", "The defect's own relaxation in DD-RSH-CAM gained 0.24 eV at −1, 0.06 eV at −2 and 0.08 eV at −3. With self-interaction taken out, the study in r²SCAN traps a hole 0.34 eV from the valence-band top, at a charge of −2. Methods can differ by half an eV or more on such a carrier, even on one structure.", "At a charge of −2 the defect can capture an electron from the conduction-band bottom, which frees 3.10 eV. The atoms then move, by 4.8 amu^½ Å in mass-weighted distance, and give 1.19 eV to phonons, so the emission peaks at 1.91 eV. Of that relaxation, 0.43 eV is the correction for the cell's size, mostly for the ions' polarisation beyond it. The motion and its forces are only those within the cell. By the forces that set off that motion, the phonons' mean energy is 44 meV, and so the Huang–Rhys factor is 27. That makes the band 0.54 eV wide at half its height in the cold, and 0.65 eV at 300 K. The two states' parabolas cross 0.76 eV up, which is the classical barrier to capture without light. Any error in DD-RSH-CAM's gap passes into these energies. Stiff modes rule the phonons' mean energy, so the Huang–Rhys factor is a lower bound. This hybrid's light, as it's calculated here, wasn't checked against measurement.", "The charge −2 is stable by only 0.10 eV, which is within this method's error, so it may not be stable at all.", "The search can miss holes that are trapped on separate anions, and the hybrid was given a further start for them only where its notes say so, on one choice of atoms. So a state with several holes may lie lower than any here, by some tenths of an eV or more, which would move or add levels on the valence band's side.", "This Li has no valence electron left to give once the defect's charge is −3, so at −1 the further holes are on the host's atoms."]}, "run_times": ["HSE06 single point, with a search for lower states, in our DFT code, 2 runs (60 atoms): 409 to 451 s each on 8 vCPUs (AMD EPYC, Intel Xeon).", "HSE06 relaxation, with a search for lower states, in our DFT code, 6 runs (60 atoms): 306 to 1,050 s each on 8 vCPUs (AMD EPYC, Intel Xeon).", "HSE06 band edges of the host in our DFT code (5 atoms): 8 s on 16 vCPUs (AMD EPYC).", "HSE06 relaxation of the host's own cell in our DFT code (5 atoms): 46 s on 8 vCPUs (Intel Xeon).", "HSE06 band edges of the host in our DFT code (5 atoms): 23 s on 8 vCPUs (Intel Xeon).", "DD-RSH-CAM single point, with a search for lower states, in our DFT code, 2 runs (60 atoms): 376 to 396 s each on 8 vCPUs (AMD EPYC, Intel Xeon).", "DD-RSH-CAM relaxation, with a search for lower states, in our DFT code, 7 runs (60 atoms): 291 to 4,899 s each on 8 vCPUs (AMD EPYC, Intel Xeon).", "DD-RSH-CAM band edges of the host in our DFT code (5 atoms): 13 s on 16 vCPUs (AMD EPYC).", "DD-RSH-CAM relaxation of the host's own cell in our DFT code (5 atoms): 74 s on 8 vCPUs (Intel Xeon).", "DD-RSH-CAM band edges of the host in our DFT code (5 atoms): 29 s on 8 vCPUs (AMD EPYC).", "HSE06 single point of a reference in our DFT code, 2 runs (1 to 2 atoms): 10 to 37 s each on 8 vCPUs (AMD EPYC).", "r²SCAN single point, with a search for lower states, in our DFT code, 3 runs (60 atoms): 49 to 62 s each on 8 vCPUs (AMD EPYC, Intel Xeon).", "r²SCAN single point of a reference in our DFT code, 2 runs (1 to 2 atoms): 3 to 6 s each on 8 vCPUs (AMD EPYC)."]}